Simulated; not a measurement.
{"material": "amorphous Al₂O₃", "defect": "Zr in place of Al", "method": "These results are calculated by density functional theory, in the hybrid HSE06 unless a key names another functional. The film is modelled by 6 periodic cells, with no surface, which were chosen from 8 for a low energy and a wide gap. First the learned potential PET-MAD-S 1.6 quenched them from the melt at about 60 K/ps, with springs to keep hot anions from pairing. r²SCAN then aged each by keeping whichever of over 100 local disturbances lowered it, and r²SCAN+rVV10 relaxed it to zero stress. Plain r²SCAN then relaxed its atoms once more. Each site is a random Al atom of a cell. The film only relaxes about the defect, and isn't melted or annealed with it, so an impurity that was there during growth may be bonded otherwise. Our plane-wave PAW DFT code relaxed each charge at fixed volume and spin, first in r²SCAN (500 eV) from distorted starts and from the neighbouring charges' structures, and then in HSE06 (450 eV) from the best of those, at the k-point (¼, ¼, ¼), with Γ too for the band edges. Spin–orbit coupling and zero-point motion are left out. Charged cells have Kumagai and Oba's correction, and vertical levels that of Gake et al., both in our own code, with the film's dielectric constants from perturbation theory in r²SCAN, at Γ in one to three of its cells.", "known_error": "In our tests, mostly on vacancies, H and main-group guests in oxides and nitrides, a site's thermodynamic level in HSE06 moved by 0.05 eV in VASP at the same structures (root mean square), by 0.2 in a cell four times as large, and by 0.2 with 60% more starts, which moved a mean of six sites by 0.1. Most hardly moved, and a few by 1 eV or more. Those starts moved HSE06's vertical levels by 0.4 eV, and formation energies in both HSE06 and r²SCAN by 0.2, apart from two sites in Si₃N₄. Where we compared them, HSE06's gaps of such cells lay from about 1.5 eV under measured ones (SiO₂ and AlN) to about 1 over (Nb₂O₅), so whether a level near an edge is in a real film's gap isn't settled.", "check_against_measurements": "In HSE06, eleven vertical levels in amorphous oxides were 0.9 eV from measured absorption, photoemission and detrapping energies (root mean square), which misses our bar of 0.6, though an absorption also has the attraction that these leave out. The error in a change was 1.2 eV, against 2.1 for predicting none. HSE06's thermodynamic levels in two silicate glasses failed against redox potentials in melts: under 80% of pairs were in order, and changes were worse than predicting none. A melt compensates each charge and these cells don't, and the errors follow the defect's charge, by about 1 eV for each unit.", "definitions": "A level is the Fermi level at which two relaxed charges are equal in energy, whatever barrier lies between them. A vertical level keeps the atoms of its first charge, and has no attraction between electron and hole. Each method's edges are its own highest filled and lowest empty levels of the same cell with nothing added. They can be tail states, and they and the film's own traps can lie on the miscoordinated atoms that a fast quench leaves. U is the level at which a charge gains an electron less that at which it loses one. It is given only at sites where every carrier is on or beside the defect, and the spin on the Zr changes in both steps with no bond between anions made or broken, so its mean needn't be the difference of the mean levels. A carrier counts as spread if under about half of it lies in a sphere of 15 atoms' volume. So small a cell can't hold a shallow, hydrogen-like state. A state with no unpaired electron is spin-restricted. Each method has its own state of each charge, which is the lowest that it found, except that one with a spread carrier has to be 0.7 eV lower to count, and one with a carrier trapped elsewhere 0.5 eV. Charges that weren't tried can be lower, as the film itself can trap further carriers. A bond is any contact within 0.45 Å of the covalent radii's sum that no third atom bridges at over 80°. Formation energies have the Fermi level at the method's own valence edge, and exchange atoms with ω-Zr and fcc Al. They leave out what the glass itself gained, where undoing the defect shows a gain. If the Zr held all the change, its formal valence would be the charge plus 3.", "charges_tried": ["+1", "0", "−1"], "sites": 6, "levels": [{"charges": "+1/0", "above_valence_edge_in_hse06_ev": {"mean": 4.62, "standard_deviation": 0.33, "sites": 6}, "below_conduction_edge_in_hse06_ev": {"mean": 0.85, "standard_deviation": 0.36, "sites": 6}, "above_valence_edge_by_site_in_hse06_ev": [4.94, 4.21, 4.51, 4.78, 4.3, 4.96], "above_valence_edge_in_r2scan_ev": {"mean": 3.75, "standard_deviation": 0.31, "sites": 6}}, {"charges": "0/−1", "above_valence_edge_in_hse06_ev": {"mean": 4.95, "standard_deviation": 0.39, "sites": 6}, "below_conduction_edge_in_hse06_ev": {"mean": 0.51, "standard_deviation": 0.27, "sites": 6}, "above_valence_edge_by_site_in_hse06_ev": [5.17, 5.19, 5.41, 4.88, 4.69, 4.35], "above_valence_edge_where_all_carriers_are_on_or_beside_the_defect_in_hse06_ev": {"mean": 5.07, "standard_deviation": 0.28, "sites": 5}, "above_valence_edge_in_r2scan_ev": {"mean": 4.1, "standard_deviation": 0.39, "sites": 6}, "notes_on_hse06": ["At 1 of the 6 sites a carrier lies mainly on the film's atoms beyond the defect's first neighbours at charge −1, in a trap that the film has anyway or that the defect made."]}, {"charges": "+1/−1", "above_valence_edge_in_hse06_ev": {"mean": 4.78, "standard_deviation": 0.21, "sites": 6}, "below_conduction_edge_in_hse06_ev": {"mean": 0.68, "standard_deviation": 0.12, "sites": 6}, "above_valence_edge_by_site_in_hse06_ev": [5.06, 4.7, 4.96, 4.83, 4.49, 4.66], "above_valence_edge_where_all_carriers_are_on_or_beside_the_defect_in_hse06_ev": {"mean": 4.81, "standard_deviation": 0.22, "sites": 5}, "above_valence_edge_in_r2scan_ev": {"mean": 3.92, "standard_deviation": 0.21, "sites": 6}, "notes_on_hse06": ["At 1 of the 6 sites a carrier lies mainly on the film's atoms beyond the defect's first neighbours at charge −1, in a trap that the film has anyway or that the defect made."]}], "vertical_levels": [{"from_charge": "+1", "to_charge": "0", "above_valence_edge_in_hse06_ev": {"mean": 5.68, "standard_deviation": 0.19, "sites": 4}, "below_conduction_edge_in_hse06_ev": {"mean": -0.23, "standard_deviation": 0.21, "sites": 4}, "above_valence_edge_by_site_in_hse06_ev": [null, 5.47, 5.83, 5.85, 5.57, null], "notes_on_hse06": ["At 2 of the 6 sites there is no value, as a carrier lay away from the defect, the orbital nearest the gap wasn't the defect's, the changed state wasn't found on it, or a calculation failed. The mean leaves such sites out.", "At 3 of the 6 sites it lies within the conduction band."]}, {"from_charge": "0", "to_charge": "+1", "above_valence_edge_in_hse06_ev": {"mean": 3.16, "standard_deviation": 0.3, "sites": 6}, "below_conduction_edge_in_hse06_ev": {"mean": 2.3, "standard_deviation": 0.38, "sites": 6}, "above_valence_edge_by_site_in_hse06_ev": [3.08, 2.99, 3.08, 3.29, 2.82, 3.68]}, {"from_charge": "−1", "to_charge": "0", "above_valence_edge_in_hse06_ev": {"mean": 3.07, "standard_deviation": 0.61, "sites": 4}, "below_conduction_edge_in_hse06_ev": {"mean": 2.39, "standard_deviation": 0.58, "sites": 4}, "above_valence_edge_by_site_in_hse06_ev": [null, 2.69, 3.97, 2.76, 2.85, null], "notes_on_hse06": ["At 2 of the 6 sites there is no value, as a carrier lay away from the defect, the orbital nearest the gap wasn't the defect's, the changed state wasn't found on it, or a calculation failed. The mean leaves such sites out."]}], "u_by_charge_in_hse06_ev": {"0": {"mean": 0.52, "standard_deviation": 0.4, "sites": 5}}, "states_in_hse06": [{"charge": "+1", "sites_where_it_is_the_lowest_of_the_charges_tried_somewhere_in_the_gap": 6, "sites_by_unpaired_electrons": {"0": 6}, "bonds_of_the_added_Zr": {"O": {"mean_number": 6.0, "mean_length_angstrom": 2.12}}, "formation_energy_in_r2scan_ev": {"mean": -2.56, "standard_deviation": 0.69, "sites": 6}}, {"charge": "0", "sites_by_where_its_carriers_lie": {"on or beside the defect": 6}, "sites_where_it_is_the_lowest_of_the_charges_tried_somewhere_in_the_gap": 5, "sites_by_unpaired_electrons": {"1": 6}, "sites_by_element_with_most_spin": {"Zr": 6}, "spin_on_the_added_Zr_where_the_state_has_unpaired_electrons": {"mean": 0.58, "standard_deviation": 0.16, "sites": 6}, "bonds_of_the_added_Zr": {"O": {"mean_number": 6.0, "mean_length_angstrom": 2.18}}, "formation_energy_in_r2scan_ev": {"mean": 1.18, "standard_deviation": 0.49, "sites": 6}}, {"charge": "−1", "sites_by_where_its_carriers_lie": {"on or beside the defect": 5, "some trapped elsewhere in the film": 1}, "sites_where_it_is_the_lowest_of_the_charges_tried_somewhere_in_the_gap": 6, "sites_by_unpaired_electrons": {"0": 6}, "the_guests_spin_and_bonds_are_of": "the 5 of these sites with no carrier elsewhere", "bonds_of_the_added_Zr": {"O": {"mean_number": 6.0, "mean_length_angstrom": 2.21}, "Al": {"mean_number": 0.2, "mean_length_angstrom": 2.8}}, "formation_energy_in_r2scan_ev": {"mean": 5.28, "standard_deviation": 0.58, "sites": 6}}], "film": {"cells": 6, "atoms_in_a_cell": {"Al": 44, "O": 66}, "atoms_of_all_its_cells_by_number_of_bonds_in_r2scan": {"Al": {"4": 123, "5": 122, "6": 19}, "O": {"2": 13, "3": 342, "4": 41}}, "density_in_r2scan_rvv10_g_per_cm3": 3.18, "static_dielectric_constant_in_r2scan": 7.95, "electronic_dielectric_constant_in_r2scan": 2.79, "gap_in_hse06_ev": 5.46, "gap_in_r2scan_ev": 4.36, "cells_found_to_trap_one_hole_stably_with_nothing_added_in_hse06": "6 of 6", "level_of_that_hole_above_valence_edge_in_hse06_ev": {"mean": 0.62, "standard_deviation": 0.25, "sites": 6}, "cells_found_to_trap_one_electron_stably_with_nothing_added_in_hse06": "0 of 6"}, "run_times": ["a batch of r²SCAN relaxations in our DFT code, 73 runs (110 atoms): 11 to 703 s each on 16 vCPUs (AMD EPYC, Intel Xeon).", "a batch of r²SCAN single points in our DFT code, 6 runs (110 atoms): 9 to 12 s each on 16 vCPUs (AMD EPYC).", "a batch of HSE06 relaxations in our DFT code, 30 runs (110 atoms): 45 to 358 s each on 16 vCPUs (AMD EPYC, Intel Xeon).", "a batch of HSE06 single points in our DFT code, 12 runs (110 atoms): 19 to 381 s each on 16 vCPUs (AMD EPYC)."]}